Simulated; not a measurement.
{"property": "XPS core-level shifts at a defect", "host": "zinc-blende AlAs", "formula": "AlAs", "space_group": "F-43m", "defect": "Cu on a site of Al", "symbol": "Cu_Al(-2)", "charge": -2, "series": ["Core-level shifts of the host's atoms around a guest on a site of Al in zinc-blende AlAs"], "method": "Every value is calculated by DFT, and not measured, in the plane-wave PAW program VASP 6.6.1. The cell has 216 sites, on a lattice from r²SCAN in our DFT code, with one mean-value k-point, a cutoff of 320 eV, a finer grid for the density than usual and the PAW files Al_GW, As_GW and Cu. The start is the lowest state of this charge in an earlier search of many sites, shapes and spins, in r²SCAN and HSE06. Its relaxation is in the meta-GGA r²SCAN, as a closed shell. That state's bonds, charges and core levels are used to choose at most three atoms, within 5.5 Å of the defect. On that structure, r²SCAN, the screened hybrid HSE06 and the GGA PBEsol give each one's binding energy as the difference of two total energies (ΔSCF), without and with a whole core hole. Its electron leaves the cell, the valence electrons relax, and the atoms and the other core electrons are held. The hole has no spin, and there is no spin–orbit coupling. Such an energy holds a constant of the PAW file, so only its shift is given, from a reference in the same supercell. Our own code aligns each cell with the perfect one by its far atoms' core levels, and takes out the potential of a charged defect's images, as Kumagai and Oba's point charges (Phys. Rev. B 89, 195205) in the crystal's calculated static permittivity. Bader charges are from critic2, with the smooth valence density summed in the whole density's basins, so they can differ from all-electron ones. The warm-ups start from neutral atoms' density, which in a charged cell draws a harmless warning from VASP's mixer (BRMIX).", "definitions": "A positive shift is to a higher binding energy. It's that between two peaks of one sample, with one Fermi level, in the limit of few defects. A defect that moves the Fermi level also moves all the peaks together, which isn't counted. A charged defect's own potential is counted, with no screening by free carriers or by a nearby defect of the other sign. The initial-state part is from the Kohn–Sham core level in the ground state, and the screening part is the rest, which is negative where the electrons screen the hole better than at the reference. The final state is the one that an SCF with a closed shell reached, and there are no satellites, widths or intensities. Few atoms lie beside a dilute defect, so a shift doesn't show that its peak could be seen. A small v is a vacancy.", "lab_check": "This method missed its lab check, whose mark was a mean miss of 25%. On 36 shifts of a host's atom with one or two known bonds changed, r²SCAN's mean miss was 0.63 eV, or 56% of the measured shifts' mean size (59% in HSE06 and 52% in PBEsol). Of the 34 that were measured at 0.3 eV or more, it gave 33 the right sign and 1 almost no shift, but it gave the smaller shift of Si–H in silicon the wrong sign. All are lines of O, C, Si, Ge or As, so no metal's line was checked, and none was measured at a lone defect in a bulk crystal. They are of the same bond at a surface, at an interface or in a film, where its strain, screening and charge differ. Our shift was too large in 13 of the 14 where our defect was charged (mostly O–H), and too small in 15 of the 22 where it was neutral. On 6 shifts between two forms of a guest, mostly in heavily doped or implanted samples, r²SCAN's mean miss was 2.55 eV (89%), with every sign right. Most of that miss is from two shifts in SiO₂ between forms of opposite charge, which it made about 2.5 times too large.", "known_error": "In our tests in r²SCAN, a cell about twice as large moved 35 shifts at 16 charged defects by a mean 0.02 eV (1.5% of their mean size) and at most 0.08, and 12 shifts at 6 neutral ones by a mean 0.04 eV (6%) and at most 0.15, at a deep defect in silicon. A cutoff of 600 eV with harder PAW files for the light elements moved 20 shifts by a mean 0.01 eV (0.7%). Like atoms' core levels in the perfect cells differ by up to 0.04 eV, and mostly by under 0.01, so a shift of under 0.1 eV means little. Searching 47 defects again, with three times the random moves, found a state that was over 0.1 eV lower at 5 of their 154 stable charges (3%), all in oxides.", "notes": ["Cu's own line isn't given, as this defect is the reference for Cu's other forms in this crystal.", "With one k-point, atoms that should be alike beside a deep defect in silicon can differ in their places and shifts, and the most shifted of them is the one given. This host has shown the same error.", "This PAW file for As freezes the shallow 3d shell that holds the hole, which can put its shifts off, above all beside O or F. ", "In our tests on a few gas molecules, the frozen core of this PAW file for Al put two Al 2p shifts a mean 0.15 eV (12%) off all-electron ΔSCF's in PySCF."], "lines": [{"line": "As 3d", "atom": "As2", "which": "the As whose bonds the defect changes most, or one of several such, which is on or near a site of its own, 2.4 Å from the nearest part of the defect", "neighbours_in_r²SCAN": "1 Cu at 2.39 Å and 3 Al at 2.41 Å", "Bader_charge_in_r²SCAN_e": -1.79, "against": "the line of As in the perfect crystal", "shift_eV": {"r²SCAN": -1.19, "HSE06": -1.21, "PBEsol": -1.09}, "agreement_between_methods": "The three methods agree on the sign. They span 0.12 eV, or 10% of their mean size.", "parts_in_r²SCAN_eV": {"initial_state": -1.14, "screening": -0.05}, "alignment_and_images_included_in_r²SCAN_eV": -0.46, "reference_sites_in_r²SCAN": [{"neighbours": "4 Al at 2.46 Å", "Bader_charge_e": -2.02}]}, {"line": "Al 2p", "atom": "Al11", "which": "of the Al at and around the defect, the one with the largest initial-state shift, which is on or near a site of its own, 4.0 Å from the nearest part of the defect", "neighbours_in_r²SCAN": "4 As at 2.41 to 2.48 Å", "Bader_charge_in_r²SCAN_e": 2.0, "against": "the line of Al in the perfect crystal", "shift_eV": {"r²SCAN": -0.75, "HSE06": -0.74, "PBEsol": -0.7}, "agreement_between_methods": "The three methods agree on the sign. They span 0.05 eV, or 7% of their mean size.", "parts_in_r²SCAN_eV": {"initial_state": -0.73, "screening": -0.02}, "alignment_and_images_included_in_r²SCAN_eV": -0.45, "reference_sites_in_r²SCAN": [{"neighbours": "4 As at 2.46 Å", "Bader_charge_e": 2.02}]}], "structure_in_r²SCAN": {"shape": "One Cu lies on a 4-fold site of Al, with 4 As at 2.39 Å.", "largest_force_eV_per_Å": 0.02, "triplet_above_the_closed_shell_at_this_structure_and_k_point_eV": 1.5, "nearest_and_most_shifted_atoms": {"columns": "atom, x, y and z (Å from the defect's middle), Bader charge (e), and initial-state shift (eV; Al 2p and As 3d) from its own site in the perfect crystal, or for one of the defect's own atoms from its reference", "rows": ["Cu1 0.000 0.000 0.000 +0.20 –", "As2 -1.381 1.380 -1.381 -1.79 -1.14", "As3 -1.383 -1.381 1.380 -1.79 -1.15", "As4 1.379 -1.383 -1.383 -1.79 -1.15", "As5 1.381 1.383 1.382 -1.79 -1.15", "Al6 -0.050 2.802 -2.804 +2.01 -0.72", "Al7 -0.052 -2.804 2.803 +2.00 -0.73", "Al8 -2.804 2.803 -0.049 +2.01 -0.72", "Al9 2.802 -2.805 -0.052 +2.00 -0.73", "Al10 2.803 -0.053 -2.804 +2.01 -0.72", "Al11 2.804 0.051 2.804 +2.00 -0.73", "Al12 -2.804 0.048 -2.803 +2.00 -0.72", "Al13 -2.804 -0.051 2.804 +2.01 -0.72", "Al14 2.805 2.805 0.051 +2.01 -0.73", "Al15 -2.804 -2.806 0.050 +2.01 -0.72", "Al16 0.051 2.805 2.806 +2.01 -0.73"]}, "primitive_cell_Å": ["2.8394 -2.8394 0.0000", "-2.8394 0.0000 -2.8393", "2.8394 2.8394 0.0000"], "supercell_matrix": [[-3, -6, -3], [-3, 0, 3], [-3, 0, -3]], "nearest_image_Å": 17}, "run_times": ["r²SCAN relaxation in VASP, with core levels and a triplet's single point (216 atoms): 1,220 s on 16 vCPUs (AMD EPYC).", "r²SCAN relaxation of the perfect cell in VASP, with core levels (216 atoms): 293 s on 16 vCPUs (AMD EPYC).", "r²SCAN single point in VASP, and its Bader charges in critic2, 2 runs (216 atoms): 722 to 1,043 s each on 16 vCPUs (AMD EPYC, Intel Xeon).", "r²SCAN single points without a core hole and with each, in VASP, from a semilocal warm-up, 3 runs (216 atoms): 710 to 1,199 s each on 16 vCPUs (AMD EPYC).", "HSE06 single point without a core hole, in VASP, from a semilocal warm-up, 2 runs (216 atoms): 1,555 to 1,582 s each on 16 vCPUs (AMD EPYC, Intel Xeon).", "HSE06 single point with a core hole, in VASP, from a semilocal warm-up, 4 runs (216 atoms): 1,186 to 1,639 s each on 16 vCPUs (AMD EPYC, Intel Xeon).", "PBEsol single points without a core hole and with each, in VASP, from a semilocal warm-up, 3 runs (216 atoms): 309 to 746 s each on 16 vCPUs (AMD EPYC, Intel Xeon).", "PBEsol single point without a core hole, in VASP, from a semilocal warm-up (216 atoms): 176 s on 16 vCPUs (Intel Xeon)."]}